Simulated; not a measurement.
{"subject": "ZnO with Cd on 2.78% of the Zn sites (1.2×10²¹ cm⁻³)", "series": ["Dopants on 2.78% of the Zn sites of ZnO (1.2×10²¹ cm⁻³)", "Cd on Zn in ZnO"], "host": {"name": "ZnO", "space_group": "P6_3mc", "conventional_vectors_ang": {"a": [3.235, 0.0, 0.0], "b": [-1.618, 2.802, 0.0], "c": [0.0, 0.0, 5.212]}, "about": "Its lattice was relaxed beforehand in our DFT code, with r²SCAN.", "conduction_edge_at": "Γ", "valence_edge_at": "Γ"}, "cell": {"about": "One neutral dopant in a periodic cell with the undoped lattice, so the dopants form an ordered array, all of them substitutional, with no pairs, clusters or compensating defects. It doesn't show whether so much can be dissolved, or how much of it would be active in a real sample. In particular, one neutral dopant can't form a negative DX centre by taking another's electron.", "formula": "Zn35O36Cd", "nearest_dopants_apart_ang": 9.7, "vectors_ang": [[9.706, 0.0, 0.0], [4.853, 8.406, 0.0], [0.0, 0.0, 10.423]]}, "structure": {"method": "r²SCAN in VASP 6.6.1 (our patched build), on a k-mesh of 3×3×3, through Γ, with our own optimiser. PBEsol first relaxed 6 starts with no symmetry in a cell of 72 atoms: the dopant on its site, with its neighbours moved out or in, with a bond broken in either of two ways, and shaken. r²SCAN then relaxed the lowest few there, each with the symmetry that it nearly had, and the best once more with no symmetry and a bond stretched. A form with less symmetry is taken only if it's lower by about 0.03 eV. In r²SCAN, a dopant whose valence differs from the replaced atom's began with a moment, and unless one is given lost it, or was lower without it. A hybrid's own relaxation, which wasn't run, might trap a carrier that this leaves free.", "site": "Zn site, beside 4 O", "point_group": "3m", "keeps_the_site's_symmetry": true, "dopant's_move_ang": 0.01, "bonds_ang": ["O 2.151", "O 2.151", "O 2.151", "O 2.171"], "the_replaced_atom's_bonds_ang": ["O 1.971", "O 1.971", "O 1.971", "O 1.978"], "atoms_near_the_dopant_ang": ["Cd 0.000 0.000 0.000", "O -1.760 -1.016 -0.704", "O 0.000 2.032 -0.704", "O 1.760 -1.016 -0.704", "O 0.000 0.000 2.171", "O 0.000 0.000 -3.213", "Zn -1.643 -0.949 2.654", "Zn 0.000 1.897 2.654", "Zn 1.643 -0.949 2.654", "Zn 1.632 2.828 0.000", "Zn -1.633 -2.827 0.000", "Zn 3.265 -0.001 0.000", "Zn 1.633 -2.827 0.000", "Zn -3.265 -0.001 0.000", "Zn -1.632 2.828 0.000", "Zn -1.643 -0.948 -2.663", "Zn 0.000 1.897 -2.663", "Zn 1.643 -0.949 -2.663", "O 3.234 1.867 -0.627", "O 0.000 -3.734 -0.627", "O -3.234 1.867 -0.627", "O 1.615 2.800 1.977", "O -1.617 -2.799 1.977", "O 3.232 -0.001 1.977", "O 1.617 -2.799 1.977", "O -3.232 -0.001 1.977", "O -1.615 2.800 1.977"]}, "lattice_strain": {"method": "r²SCAN in VASP 6.6.1 (our patched build): the doped cell's stress, less the undoped cell's and corrected for the plane waves' cutoff and the forces left on its atoms, over the host's stiffness. This is the strain that would free the cell, to first order, averaged over the dopant's orientations. It includes the free carriers' own effect. The bands below are at the undoped lattice, and the gap's further change is the undoped host's under this strain, in r²SCAN.", "known_error": "Against measured lattices, for 17 dopants in Si, Ge, diamond, GaAs, GaSb and two oxides, the median error in the strain over the dopants' density was 0.25 Å³, or 9%, with every sign right, which passed our check. In those oxides, Nb's in SrTiO₃ was 1% too large, and Sn's in In₂O₃ 37% too small. It has no layered host.", "mean_linear_strain_percent": 0.292, "by_axis_percent": {"across c": 0.31, "along c": 0.256}, "linear_strain_over_the_dopants'_density_ang3": 2.48, "gap's_further_change_eV": -0.012}, "bands": {"method": "Each method is a self-consistent run in VASP 6.6.1 (our patched build) on the structure above, with a Gaussian smearing of 0.08 eV and no spin–orbit coupling. Our own script unfolds its orbitals by projecting them on the host's Bloch states. A doped cell's band edge is where most of the weight of the host's edge state has gone, so the dopant's own states may lie in the gap beyond it. Where the dopant splits degenerate states, an edge or valley is the mean of those that fold onto one k-point of the cell. Changes are from the same cell with no dopant, and an edge's own shift is against the mean potential at the cores of the host's atoms beyond the dopant's neighbours. A share on an atom is that of the weight within all the atoms' spheres. Carriers count as free where over half of their orbital (or 35%, if that gives a whole number of them) lies on the host's few states nearest the edge, or nearly all on its nearest dozen, and the edge itself holds some. Two filled orbitals that share one such state evenly count as one. The plane waves reach 430 eV, with the PAW files Cd_GW, O_GW and Zn_GW. The array folds host states near the conduction edge onto each other, and the dopant's self-consistent potential mixes them. The scattering potential is the root-mean-square matrix element between those that first become nearly level, about 1.05 eV from the edge and 0.60 Å⁻¹ apart, times the cell's volume. Where a second band is nearly level at the same wavevector, the mean includes the element with it too, which may be zero by symmetry. In the Born approximation the rate of scattering between them goes as its square. It isn't a mobility, and says nothing of scattering between other states. It's left out where the dopant mixes them strongly with further levels.", "known_error": "For 11 isovalent dopants in tetrahedral hosts and In₂O₃, HSE06's change of gap, with the lattice free, always had the measured sign, and a median error of 0.02 eV, or 18% (15 to 34% in the meta-GGAs). It missed our check on the differences between one host's dopants. In our tests on F in ZnO and Al in Si, a cutoff of 620 eV with finer grids moved the meta-GGAs' change of gap, Fermi level and mass by at most 1%. For Al in 54 atoms of Si, a finer k-mesh moved HSE06's by 3%, 1% and under 1%. The array's shape matters. For 147 dopants in two shapes of cell, scaled to one concentration, r²SCAN's change of gap differed by a median of 0.012 eV (28% of it), and for one in ten by over 0.04 eV, or more than its own size.", "HSE06, a screened hybrid": {"k_mesh": "2×2×2, shifted off Γ", "spin": "It was run without spin.", "outcome": "It gives no free carriers.", "undoped_gap_eV": 2.514, "gap_change_eV": -0.058, "conduction_edge": {"shift_eV": -0.036, "weight_kept_percent": 100, "on_the_dopant_percent": 3.3}, "valence_edge": {"shift_eV": 0.022, "weight_kept_percent": 97, "on_the_dopant_percent": 1.0}, "gap_between_the_cell's_filled_and_empty_bands_at_the_k_points_run_eV": 2.456, "conduction_band_at_the_level_that_one_electron_for_each_dopant_would_reach": {"slope_over_the_undoped_band's": 0.99, "with_only_the_seven_nearest_put_down_to_the_array": 0.99, "with_the_array's_own_slowing": 0.99, "weight_kept_percent": 98, "on_the_dopant_percent": 3.4, "mostly_in_its_shell": "s", "on_the_replaced_atom_when_undoped_percent": 1.3}, "scattering_potential_for_electrons_eV_ang3": 47.0}, "r²SCAN, a meta-GGA": {"k_mesh": "4×4×4, shifted off Γ", "spin": "It was run without spin.", "outcome": "It gives no free carriers.", "undoped_gap_eV": 1.232, "gap_change_eV": -0.05, "conduction_edge": {"shift_eV": -0.029, "weight_kept_percent": 100, "on_the_dopant_percent": 3.2}, "valence_edge": {"shift_eV": 0.02, "weight_kept_percent": 97, "on_the_dopant_percent": 0.8}, "gap_between_the_cell's_filled_and_empty_bands_at_the_k_points_run_eV": 1.183, "conduction_band_at_the_level_that_one_electron_for_each_dopant_would_reach": {"slope_over_the_undoped_band's": 0.99, "with_only_the_seven_nearest_put_down_to_the_array": 0.99, "with_the_array's_own_slowing": 0.99, "weight_kept_percent": 99, "on_the_dopant_percent": 3.1, "mostly_in_its_shell": "s", "on_the_replaced_atom_when_undoped_percent": 1.2}, "scattering_potential_for_electrons_eV_ang3": 40.0}, "TASK, a meta-GGA made for band gaps": {"k_mesh": "4×4×4, shifted off Γ", "spin": "It was run without spin.", "outcome": "It gives no free carriers.", "undoped_gap_eV": 2.069, "gap_change_eV": -0.06, "conduction_edge": {"shift_eV": -0.039, "weight_kept_percent": 100, "on_the_dopant_percent": 3.7}, "valence_edge": {"shift_eV": 0.021, "weight_kept_percent": 98, "on_the_dopant_percent": 0.8}, "gap_between_the_cell's_filled_and_empty_bands_at_the_k_points_run_eV": 2.008, "conduction_band_at_the_level_that_one_electron_for_each_dopant_would_reach": {"slope_over_the_undoped_band's": 0.99, "with_only_the_seven_nearest_put_down_to_the_array": 0.99, "with_the_array's_own_slowing": 0.98, "weight_kept_percent": 98, "on_the_dopant_percent": 3.8, "mostly_in_its_shell": "s", "on_the_replaced_atom_when_undoped_percent": 1.2}, "scattering_potential_for_electrons_eV_ang3": 51.0}, "LAK, a meta-GGA made for gaps and bonding": {"k_mesh": "4×4×4, shifted off Γ", "spin": "It was run without spin.", "outcome": "It gives no free carriers.", "undoped_gap_eV": 1.465, "gap_change_eV": -0.049, "conduction_edge": {"shift_eV": -0.029, "weight_kept_percent": 100, "on_the_dopant_percent": 3.5}, "valence_edge": {"shift_eV": 0.02, "weight_kept_percent": 97, "on_the_dopant_percent": 0.8}, "gap_between_the_cell's_filled_and_empty_bands_at_the_k_points_run_eV": 1.415, "conduction_band_at_the_level_that_one_electron_for_each_dopant_would_reach": {"slope_over_the_undoped_band's": 0.99, "with_only_the_seven_nearest_put_down_to_the_array": 0.99, "with_the_array's_own_slowing": 0.99, "weight_kept_percent": 98, "on_the_dopant_percent": 3.4, "mostly_in_its_shell": "s", "on_the_replaced_atom_when_undoped_percent": 1.2}, "scattering_potential_for_electrons_eV_ang3": 42.0}, "agreement": "The methods agree on the number of free carriers. At the undoped lattice the gap narrows in HSE06, r²SCAN, TASK and LAK."}, "run_times": ["PBEsol relaxation of a doped cell in VASP, 6 runs (72 atoms): 440 to 982 s each on 8 vCPUs (AMD EPYC, Intel Xeon).", "r²SCAN relaxation of a doped cell in VASP, 2 runs (72 atoms): 1,308 to 3,282 s each on 32 vCPUs (AMD EPYC).", "r²SCAN stress of the doped cell in VASP (72 atoms): 1,259 s on 16 vCPUs (Intel Xeon).", "r²SCAN stress of the undoped cell in VASP (72 atoms): 1,327 s on 16 vCPUs (AMD EPYC).", "r²SCAN bands of the doped cell in VASP (72 atoms): 929 s on 32 vCPUs (AMD EPYC).", "r²SCAN bands of the undoped cell in VASP (72 atoms): 397 s on 32 vCPUs (AMD EPYC).", "TASK bands of the doped cell in VASP (72 atoms): 823 s on 32 vCPUs (Intel Xeon).", "TASK bands of the undoped cell in VASP (72 atoms): 701 s on 32 vCPUs (AMD EPYC).", "LAK bands of the doped cell in VASP (72 atoms): 782 s on 32 vCPUs (AMD EPYC).", "LAK bands of the undoped cell in VASP (72 atoms): 556 s on 32 vCPUs (AMD EPYC).", "HSE06 bands of the doped cell in VASP (72 atoms): 5,174 s on 32 vCPUs (AMD EPYC).", "HSE06 bands of the undoped cell in VASP (72 atoms): 3,887 s on 32 vCPUs (Intel Xeon)."]}